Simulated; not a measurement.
{"formula": "NiCo3As3S5", "space_group": "R3", "property": "orbital make-up of the electronic states", "method": {"name": "r²SCAN, with Löwdin's projections of the states", "program": "our DFT code", "known_error": "In our tests on 61 crystals, our DFT code and VASP agreed within 0.05 eV on a centre and 1 point on a share nine times in ten, but another choice of orbitals often changes a share by 10 to 60% of itself, and typically moves a centre by 0.1 eV, or by 0.3 for an early metal's d and 0.7 for a metal's p."}, "notes": ["Our DFT code projects the states on free atoms' orbitals, made orthogonal by Löwdin's method, and our own script averages over energy, so counts and shares are approximate.", "A shell's centre is the mean energy of the middle 80% of its filled states, over all its element's atoms, and its marks are the means around their 10% and 90% points. Its count includes its share of the bonds, so a formally empty shell has one too.", "Energies are from the Fermi level, and states are counted down to −12 eV, or −17 for As 4s, As 4p and S 3p. A shell may have gaps between its marks, so its centre is a mean and needn't be a level. Weight in a distant band can pull a mark far out, and the centre too.", "Densities of states are of both spins, and are converged to about 5%, except beside narrow peaks and in dips. Those at the Fermi level are averaged over about 0.1 eV, so beside a steep edge they take in its tail.", "The rest of the states lies in shells that aren't named, such as most elements' outer s, or in no orbital, as between the atoms. Most metals' empty p shells aren't projected on, so their neighbours' counts and shares take in part of that weight.", "The remaining notes are on the crystal's structure and ground state.", "r²SCAN can give a metal moments that are too large, or that the real one lacks, and can choose the wrong order."], "caution": "The crystal's structure or ground state is in some doubt; see the notes after the results.", "values": {"filled_shells": {"Ni 3d": {"electrons_per_atom": 8.7, "centre_eV": -2.87, "lower_mark_eV": -4.8, "upper_mark_eV": -1.8}, "Co 3d": {"electrons_per_atom": 7.8, "centre_eV": -2.19, "lower_mark_eV": -4.6, "upper_mark_eV": -1.2}, "As 4s": {"electrons_per_atom": 1.7, "centre_eV": -11.25, "lower_mark_eV": -14.9, "upper_mark_eV": -5.7}, "As 4p": {"electrons_per_atom": 3.3, "centre_eV": -4.18, "lower_mark_eV": -9.2, "upper_mark_eV": -1.6}, "S 3p": {"electrons_per_atom": 4.4, "centre_eV": -5.03, "lower_mark_eV": -8.2, "upper_mark_eV": -2.1}}, "states_at_the_fermi_level_per_eV_per_atom": 0.26, "mean_states_per_eV_per_atom_in_ranges_from_the_fermi_level": {"−1.5 to 0 eV": 0.42, "−0.3 to 0 eV": 0.33, "0 to 0.3 eV": 0.24, "0 to 1.5 eV": 0.45}, "shares_at_the_fermi_level_percent": {"Co 3d": 41, "S 3p": 28, "Ni 3d": 11, "As 4p": 11, "As 4s": 4, "the rest": 5}, "states_at_the_fermi_level_per_eV_per_atom_of_its_element": {"Ni 3d": 0.34, "Co 3d": 0.44, "As 4s": 0.042, "As 4p": 0.11, "S 3p": 0.18}}, "structure": {"cell": {"a": 7.913, "c": 9.656}, "sites": [["Ni", "3a", 0, 0, 0], ["Co", "9b", 0.0002, 0.5059, 0.9922], ["As", "9b", 0.0077, 0.2554, 0.8657], ["S", "3a", 0, 0, 0.3794], ["S", "3a", 0, 0, 0.6049], ["S", "9b", 0.0875, 0.6779, 0.7895]], "relaxed_in": "r²SCAN", "starting_structure": "a calculated one, made by putting other elements into a structure from the Materials Project or the Crystallography Open Database and relaxing it with the learned potential PET-OMat"}, "ground_state": {"method": "r²SCAN", "program": "our DFT code", "energy_above_hull_meV_per_atom": 52, "magnetic_order": "ferromagnetic"}, "notes_on_the_results": {"notes": ["Within 1.5 eV of the Fermi level the density of states, per eV and atom and averaged over about 0.1 eV, is highest (1.68) at the lower end of that range. Unaveraged, it is under 0.002, as in a gap or a very light band, from about −0.92 to −0.67 eV.", "The remaining notes are on the crystal's structure and ground state.", "The Ni ions lie on a symmetry axis and, by a rough count from the net moment, may have their d level partly filled, and no run started from a Jahn–Teller distortion that alternates from ion to ion. So r²SCAN could have missed a gap that needs such a distortion, or an order of the orbitals or charges."]}, "run_times": {"this_property": ["Our DFT code, r²SCAN single point with density of states (12 atoms, 7×7×7 k-mesh, 12×12×12 k-mesh for the density of states, spin-polarised): 2.0 min on 16 vCPUs (AMD EPYC)."]}}